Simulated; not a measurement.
{"material": "amorphous B₀.₆Nb₀.₄O₁.₉ on 4H-SiC", "family": "amorphous insulators on GaN and silicon carbide", "design": {"channel": "4H-SiC", "host": "B", "guest": "Nb", "share": 0.4, "nitrogen": 0}, "what": "one periodic stack of amorphous B₀.₆Nb₀.₄O₁.₉ and 4H-SiC(0001), with two interfaces", "formula": "Nb15B23C120H24O84Si120", "method": "Quenched from the melt with the learned potential PET-MAD, and partly relaxed in r²SCAN with the channel's inner planes held. The barriers use this stack's line-up, HSE06 edges for the channel, and dielectric-dependent PBE0 edges for the vibrating glass. The channel is two mirrored halves, whose backs are capped with hydrogen and face each other across a gap.", "check_against_measurements": {"summary": "Barriers for holes were compared with 18 photoemission values from three groups, mostly of simple oxides on GaN. A change of insulator within one group's values was 0.63 eV off, against 1.03 eV for predicting no change, but among the metal oxides alone it was hardly better than predicting no change. Barriers for electrons failed the same check (1.6 eV off, no better than no change), and oxynitrides, the interface's own dipole and the other properties are unchecked.", "properties": {"barrier for holes": {"bar": "missed, with an error in a change of 0.63 eV, where 0.5 was allowed and predicting no change gives 1.03", "least_change_taken_as_resolved": "0.65 eV"}}, "failed": {"barrier for electrons": "an error in a change of 1.63 eV, against a bar of 0.50 and 1.60 for predicting no change"}}, "known_limit": "Against 12 measured cases on GaN and SiC, ten of this method's conduction edges were within about 0.8 eV, as often high as low. MgO's was about 3 eV too low, and that of an oxide of Al and Ti 1.5 eV too high. So a change in the barrier for electrons between insulators was no better than predicting none.", "caveats": ["By our own rule, a cell is partly crystallised if its cations' strongest Bragg peak is over half a perfect crystal's. Glassy ones have 0.15 to 0.4 of it, and some lie between.", "The hybrid's gaps of these glasses can miss those of real films by about 2 eV either way. Silica's is 9.9 eV against a measured 8.9 (Afanas'ev and Stesmans, 2000), and MgO's barriers on GaN are 2.3 eV for holes and 0.1 for electrons, against a measured 1.2 and 2.8 (Supardan and colleagues, 2019)."], "quench_ps": 13.8, "partly_crystallised": false, "strongest_bragg_peak_of_the_cations": 0.248, "barriers_ev": {"electrons": 0.199, "holes": 2.915}, "r2scan_gap_at_one_k_point_ev": 1.902, "largest_force_left_ev_angstrom": 0.076, "structure_from_learned_potential": {"lattice_angstrom": [[9.228, 5.328, 0.0], [-9.228, 5.328, 0.0], [0.0, 0.0, 46.635]], "sites_fractional": [["Si", 0.0046, 0.5073, 0.5877], ["Si", 0.1668, 0.841, 0.5878], ["Si", 0.9977, 0.001, 0.5881], ["Si", 0.1696, 0.3362, 0.5879], ["Si", 0.3279, 0.6689, 0.5871], ["Si", 0.3353, 0.1721, 0.5878], ["Si", 0.4985, 0.5068, 0.5857], ["Si", 0.6686, 0.8391, 0.5884], ["Si", 0.5007, 0.0056, 0.5882], ["Si", 0.6648, 0.3322, 0.5863], ["Si", 0.8173, 0.6558, 0.59], ["Si", 0.8311, 0.1718, 0.5881], ["C", 0.1664, 0.6738, 0.5733], ["C", 0.3345, 0.0051, 0.574], ["C", 0.1656, 0.1677, 0.5742], ["C", 0.3312, 0.5036, 0.5734], ["C", 0.4991, 0.8355, 0.5756], ["C", 0.5001, 0.3388, 0.5738], ["C", 0.6651, 0.6717, 0.5736], ["C", 0.8338, 0.0051, 0.5747], ["C", 0.6657, 0.1673, 0.5727], ["C", 0.8338, 0.5006, 0.5748], ["C", 0.9918, 0.8292, 0.5759], ["C", 0.0019, 0.3372, 0.5752], ["Si", 0.1665, 0.6682, 0.5334], ["Si", 0.3338, 0.001, 0.5338], ["Si", 0.1663, 0.1666, 0.5339], ["Si", 0.3327, 0.5005, 0.5334], ["Si", 0.4999, 0.8338, 0.5343], ["Si", 0.4997, 0.3338, 0.5335], ["Si", 0.667, 0.6681, 0.5336], ["Si", 0.8335, 0.001, 0.5341], ["Si", 0.6664, 0.1664, 0.5333], ["Si", 0.8339, 0.5006, 0.5341], ["Si", 0.9978, 0.8317, 0.5346], ["Si", 0.0002, 0.3338, 0.5342], ["C", 0.1667, 0.5, 0.5203], ["C", 0.3333, 0.8333, 0.5203], ["C", 0.1667, 1.0, 0.5203], ["C", 0.3333, 0.3333, 0.5203], ["C", 0.5, 0.6667, 0.5203], ["C", 0.5, 0.1667, 0.5203], ["C", 0.6667, 0.5, 0.5203], ["C", 0.8333, 0.8333, 0.5203], ["C", 0.6667, 1.0, 0.5203], ["C", 0.8333, 0.3333, 0.5203], ["C", 0.0, 0.6667, 0.5203], ["C", 0.0, 0.1667, 0.5203], ["Si", 0.1667, 0.5, 0.4797], ["Si", 0.3333, 0.8333, 0.4797], ["Si", 0.1667, 1.0, 0.4797], ["Si", 0.3333, 0.3333, 0.4797], ["Si", 0.5, 0.6667, 0.4797], ["Si", 0.5, 0.1667, 0.4797], ["Si", 0.6667, 0.5, 0.4797], ["Si", 0.8333, 0.8333, 0.4797], ["Si", 0.6667, 1.0, 0.4797], ["Si", 0.8333, 0.3333, 0.4797], ["Si", 0.0, 0.6667, 0.4797], ["Si", 0.0, 0.1667, 0.4797], ["C", 0.1667, 0.6667, 0.4661], ["C", 0.3333, 0.0, 0.4661], ["C", 0.1667, 0.1667, 0.4661], ["C", 0.3333, 0.5, 0.4661], ["C", 0.5, 0.8333, 0.4661], ["C", 0.5, 0.3333, 0.4661], ["C", 0.6667, 0.6667, 0.4661], ["C", 0.8333, 0.0, 0.4661], ["C", 0.6667, 0.1667, 0.4661], ["C", 0.8333, 0.5, 0.4661], ["C", 0.0, 0.8333, 0.4661], ["C", 0.0, 0.3333, 0.4661], ["Si", 0.1667, 0.6667, 0.4256], ["Si", 0.3333, 0.0, 0.4256], ["Si", 0.1667, 0.1667, 0.4256], ["Si", 0.3333, 0.5, 0.4256], ["Si", 0.5, 0.8333, 0.4256], ["Si", 0.5, 0.3333, 0.4256], ["Si", 0.6667, 0.6667, 0.4256], ["Si", 0.8333, 0.0, 0.4256], ["Si", 0.6667, 0.1667, 0.4256], ["Si", 0.8333, 0.5, 0.4256], ["Si", 0.0, 0.8333, 0.4256], ["Si", 0.0, 0.3333, 0.4256], ["C", 1.0, 0.5, 0.4123], ["C", 0.1667, 0.8333, 0.4123], ["C", 0.0, 0.0, 0.4123], ["C", 0.1667, 0.3333, 0.4123], ["C", 0.3333, 0.6667, 0.4123], ["C", 0.3333, 0.1667, 0.4123], ["C", 0.5, 0.5, 0.4123], ["C", 0.6667, 0.8333, 0.4123], ["C", 0.5, 1.0, 0.4123], ["C", 0.6667, 0.3333, 0.4123], ["C", 0.8333, 0.6667, 0.4123], ["C", 0.8333, 0.1667, 0.4123], ["Si", 1.0, 0.5, 0.3717], ["Si", 0.1667, 0.8333, 0.3717], ["Si", 0.0, 0.0, 0.3717], ["Si", 0.1667, 0.3333, 0.3717], ["Si", 0.3333, 0.6667, 0.3717], ["Si", 0.3333, 0.1667, 0.3717], ["Si", 0.5, 0.5, 0.3717], ["Si", 0.6667, 0.8333, 0.3717], ["Si", 0.5, 1.0, 0.3717], ["Si", 0.6667, 0.3333, 0.3717], ["Si", 0.8333, 0.6667, 0.3717], ["Si", 0.8333, 0.1667, 0.3717], ["C", 0.1667, 0.6667, 0.3581], ["C", 0.3333, 0.0, 0.3581], ["C", 0.1667, 0.1667, 0.3581], ["C", 0.3333, 0.5, 0.3581], ["C", 0.5, 0.8333, 0.3581], ["C", 0.5, 0.3333, 0.3581], ["C", 0.6667, 0.6667, 0.3581], ["C", 0.8333, 0.0, 0.3581], ["C", 0.6667, 0.1667, 0.3581], ["C", 0.8333, 0.5, 0.3581], ["C", 0.0, 0.8333, 0.3581], ["C", 0.0, 0.3333, 0.3581], ["H", 0.1667, 0.6667, 0.3352], ["H", 0.3333, 0.0, 0.3352], ["H", 0.1667, 0.1667, 0.3352], ["H", 0.3333, 0.5, 0.3352], ["H", 0.5, 0.8333, 0.3352], ["H", 0.5, 0.3333, 0.3352], ["H", 0.6667, 0.6667, 0.3352], ["H", 0.8333, 0.0, 0.3352], ["H", 0.6667, 0.1667, 0.3352], ["H", 0.8333, 0.5, 0.3352], ["H", 0.0, 0.8333, 0.3352], ["H", 0.0, 0.3333, 0.3352], ["Si", 0.9996, 0.501, 0.002], ["Si", 0.1681, 0.8366, 0.9998], ["Si", 0.9996, 0.0016, 0.0011], ["Si", 0.1628, 0.3324, 0.0004], ["Si", 0.3381, 0.6698, 0.0004], ["Si", 0.3301, 0.1655, 0.0008], ["Si", 0.4985, 0.4967, 0.999], ["Si", 0.6601, 0.8304, 0.0004], ["Si", 0.4994, 0.0015, 0.0019], ["Si", 0.665, 0.3301, 0.9991], ["Si", 0.8328, 0.6672, 0.9997], ["Si", 0.8346, 0.1681, 0.0005], ["C", 0.1686, 0.6692, 0.0126], ["C", 0.3321, 0.0004, 0.0143], ["C", 0.165, 0.1681, 0.0143], ["C", 0.333, 0.4993, 0.0126], ["C", 0.4992, 0.8346, 0.0151], ["C", 0.4993, 0.3321, 0.0129], ["C", 0.6643, 0.6648, 0.0128], ["C", 0.8304, 0.9978, 0.0128], ["C", 0.6677, 0.1673, 0.0138], ["C", 0.8312, 0.4997, 0.0131], ["C", 0.9998, 0.8334, 0.0134], ["C", 0.9993, 0.3345, 0.0148], ["Si", 0.1674, 0.6676, 0.0538], ["Si", 0.3328, 0.9999, 0.0543], ["Si", 0.1664, 0.1671, 0.0543], ["Si", 0.3335, 0.4998, 0.0537], ["Si", 0.4999, 0.8336, 0.0547], ["Si", 0.5001, 0.3333, 0.0537], ["Si", 0.6661, 0.6661, 0.0537], ["Si", 0.8326, 0.9995, 0.0538], ["Si", 0.6671, 0.1671, 0.0541], ["Si", 0.8325, 0.4997, 0.0539], ["Si", 0.0, 0.8333, 0.0539], ["Si", 0.9999, 0.3334, 0.0546], ["C", 0.1667, 0.5, 0.0674], ["C", 0.3333, 0.8333, 0.0674], ["C", 0.1667, 1.0, 0.0674], ["C", 0.3333, 0.3333, 0.0674], ["C", 0.5, 0.6667, 0.0674], ["C", 0.5, 0.1667, 0.0674], ["C", 0.6667, 0.5, 0.0674], ["C", 0.8333, 0.8333, 0.0674], ["C", 0.6667, 1.0, 0.0674], ["C", 0.8333, 0.3333, 0.0674], ["C", 0.0, 0.6667, 0.0674], ["C", 0.0, 0.1667, 0.0674], ["Si", 0.1667, 0.5, 0.108], ["Si", 0.3333, 0.8333, 0.108], ["Si", 0.1667, 1.0, 0.108], ["Si", 0.3333, 0.3333, 0.108], ["Si", 0.5, 0.6667, 0.108], ["Si", 0.5, 0.1667, 0.108], ["Si", 0.6667, 0.5, 0.108], ["Si", 0.8333, 0.8333, 0.108], ["Si", 0.6667, 1.0, 0.108], ["Si", 0.8333, 0.3333, 0.108], ["Si", 0.0, 0.6667, 0.108], ["Si", 0.0, 0.1667, 0.108], ["C", 0.1667, 0.6667, 0.1215], ["C", 0.3333, 0.0, 0.1215], ["C", 0.1667, 0.1667, 0.1215], ["C", 0.3333, 0.5, 0.1215], ["C", 0.5, 0.8333, 0.1215], ["C", 0.5, 0.3333, 0.1215], ["C", 0.6667, 0.6667, 0.1215], ["C", 0.8333, 0.0, 0.1215], ["C", 0.6667, 0.1667, 0.1215], ["C", 0.8333, 0.5, 0.1215], ["C", 0.0, 0.8333, 0.1215], ["C", 0.0, 0.3333, 0.1215], ["Si", 0.1667, 0.6667, 0.162], ["Si", 0.3333, 0.0, 0.162], ["Si", 0.1667, 0.1667, 0.162], ["Si", 0.3333, 0.5, 0.162], ["Si", 0.5, 0.8333, 0.162], ["Si", 0.5, 0.3333, 0.162], ["Si", 0.6667, 0.6667, 0.162], ["Si", 0.8333, 0.0, 0.162], ["Si", 0.6667, 0.1667, 0.162], ["Si", 0.8333, 0.5, 0.162], ["Si", 0.0, 0.8333, 0.162], ["Si", 0.0, 0.3333, 0.162], ["C", 1.0, 0.5, 0.1754], ["C", 0.1667, 0.8333, 0.1754], ["C", 0.0, 0.0, 0.1754], ["C", 0.1667, 0.3333, 0.1754], ["C", 0.3333, 0.6667, 0.1754], ["C", 0.3333, 0.1667, 0.1754], ["C", 0.5, 0.5, 0.1754], ["C", 0.6667, 0.8333, 0.1754], ["C", 0.5, 1.0, 0.1754], ["C", 0.6667, 0.3333, 0.1754], ["C", 0.8333, 0.6667, 0.1754], ["C", 0.8333, 0.1667, 0.1754], ["Si", 1.0, 0.5, 0.216], ["Si", 0.1667, 0.8333, 0.216], ["Si", 0.0, 0.0, 0.216], ["Si", 0.1667, 0.3333, 0.216], ["Si", 0.3333, 0.6667, 0.216], ["Si", 0.3333, 0.1667, 0.216], ["Si", 0.5, 0.5, 0.216], ["Si", 0.6667, 0.8333, 0.216], ["Si", 0.5, 1.0, 0.216], ["Si", 0.6667, 0.3333, 0.216], ["Si", 0.8333, 0.6667, 0.216], ["Si", 0.8333, 0.1667, 0.216], ["C", 0.1667, 0.6667, 0.2295], ["C", 0.3333, 0.0, 0.2295], ["C", 0.1667, 0.1667, 0.2295], ["C", 0.3333, 0.5, 0.2295], ["C", 0.5, 0.8333, 0.2295], ["C", 0.5, 0.3333, 0.2295], ["C", 0.6667, 0.6667, 0.2295], ["C", 0.8333, 0.0, 0.2295], ["C", 0.6667, 0.1667, 0.2295], ["C", 0.8333, 0.5, 0.2295], ["C", 0.0, 0.8333, 0.2295], ["C", 0.0, 0.3333, 0.2295], ["H", 0.1667, 0.6667, 0.2524], ["H", 0.3333, 0.0, 0.2524], ["H", 0.1667, 0.1667, 0.2524], ["H", 0.3333, 0.5, 0.2524], ["H", 0.5, 0.8333, 0.2524], ["H", 0.5, 0.3333, 0.2524], ["H", 0.6667, 0.6667, 0.2524], ["H", 0.8333, 0.0, 0.2524], ["H", 0.6667, 0.1667, 0.2524], ["H", 0.8333, 0.5, 0.2524], ["H", 0.0, 0.8333, 0.2524], ["H", 0.0, 0.3333, 0.2524], ["B", 0.4976, 0.7863, 0.9532], ["Nb", 0.5187, 0.1305, 0.807], ["O", 0.7098, 0.0732, 0.6747], ["O", 0.4412, 0.3027, 0.7125], ["B", 0.8029, 0.6331, 0.9371], ["Nb", 0.6647, 0.1778, 0.6468], ["O", 0.1414, 0.6484, 0.7737], ["O", 0.9235, 0.1274, 0.6997], ["O", 0.1719, 0.855, 0.9642], ["B", 0.1664, 0.6075, 0.6357], ["O", 0.4674, 0.4207, 0.8705], ["Nb", 0.1997, 0.1153, 0.822], ["O", 0.8316, 0.9396, 0.8978], ["O", 0.5222, 0.3903, 0.9197], ["O", 0.914, 0.4563, 0.7925], ["O", 0.9947, 0.3161, 0.7477], ["O", 0.4044, 0.185, 0.8276], ["O", 0.3667, 0.69, 0.9655], ["Nb", 0.6584, 0.709, 0.7229], ["O", 0.3903, 0.9368, 0.7947], ["B", 0.9785, 0.154, 0.8237], ["O", 0.6025, 0.8189, 0.8751], ["O", 0.8128, 0.5226, 0.926], ["O", 0.5539, 0.4369, 0.6599], ["O", 0.9361, 0.0076, 0.8272], ["O", 0.6575, 0.3141, 0.6205], ["O", 0.2546, 0.1223, 0.9113], ["O", 0.2988, 0.6586, 0.622], ["O", 0.0033, 0.9981, 0.6234], ["B", 0.2119, 0.1746, 0.8888], ["O", 0.1965, 0.3499, 0.6227], ["O", 0.6363, 0.1292, 0.8361], ["O", 0.0343, 0.5305, 0.6225], ["O", 0.2095, 0.1528, 0.7324], ["O", 0.0812, 0.9121, 0.8138], ["B", 0.8567, 0.8407, 0.911], ["O", 0.4949, 0.0056, 0.9675], ["O", 0.8796, 0.1977, 0.8258], ["O", 0.6277, 0.3333, 0.8838], ["O", 0.1884, 0.2887, 0.8924], ["Nb", 0.999, 0.354, 0.9436], ["O", 0.7494, 0.1152, 0.7555], ["O", 0.7555, 0.354, 0.6711], ["B", 0.4808, 0.5359, 0.8553], ["O", 0.173, 0.6337, 0.6644], ["O", 0.348, 0.0475, 0.7176], ["Nb", 0.8289, 0.3397, 0.7571], ["O", 0.8533, 0.1848, 0.9659], ["O", 0.1131, 0.9083, 0.6776], ["O", 0.7531, 0.7066, 0.9198], ["O", 0.6404, 0.2636, 0.7819], ["Nb", 0.6205, 0.715, 0.7995], ["B", 0.7604, 0.1292, 0.8433], ["B", 0.7179, 0.8235, 0.6495], ["O", 0.0028, 0.498, 0.9663], ["O", 0.3991, 0.8091, 0.8492], ["B", 0.2366, 0.4096, 0.9089], ["O", 0.1232, 0.2456, 0.8194], ["O", 0.4981, 0.5224, 0.6209], ["O", 0.6373, 0.8824, 0.8065], ["O", 0.7105, 0.5745, 0.7092], ["Nb", 0.9067, 0.1127, 0.74], ["O", 0.5005, 0.1396, 0.6769], ["O", 0.5044, 0.721, 0.7075], ["B", 0.5139, 0.994, 0.9387], ["O", 0.4009, 0.5984, 0.8638], ["O", 0.9987, 0.8807, 0.9169], ["Nb", 0.632, 0.3788, 0.6952], ["O", 0.6847, 0.8543, 0.6231], ["O", 0.7696, 0.0731, 0.8686], ["O", 0.6558, 0.6857, 0.6591], ["O", 0.8111, 0.9242, 0.6689], ["O", 0.9576, 0.5327, 0.7386], ["O", 0.3923, 0.887, 0.6902], ["B", 0.0979, 0.6057, 0.7452], ["B", 0.7298, 0.9424, 0.8805], ["O", 0.836, 0.6754, 0.9651], ["Nb", 0.1528, 0.9985, 0.9427], ["B", 0.8163, 0.0441, 0.6802], ["B", 0.1719, 0.1302, 0.7605], ["O", 0.1441, 0.3301, 0.9653], ["O", 0.7029, 0.3225, 0.7279], ["B", 0.5381, 0.3846, 0.8894], ["O", 0.8173, 0.1791, 0.6228], ["O", 0.5009, 0.8656, 0.9295], ["B", 0.335, 0.1693, 0.7204], ["O", 0.8259, 0.7747, 0.8039], ["O", 0.7605, 0.6098, 0.6233], ["O", 0.5011, 0.4885, 0.9638], ["O", 0.5671, 0.5844, 0.8319], ["O", 0.3081, 0.1506, 0.9663], ["O", 0.1159, 0.6271, 0.822], ["O", 0.6284, 0.8192, 0.9656], ["Nb", 0.3365, 0.3752, 0.6522], ["O", 0.5155, 0.0218, 0.623], ["O", 0.8437, 0.2888, 0.9162], ["Nb", 0.6852, 0.3126, 0.9227], ["B", 0.9428, 0.8923, 0.814], ["Nb", 0.1578, 0.0087, 0.6468], ["B", 0.6302, 0.5687, 0.6404], ["Nb", 0.3165, 0.7488, 0.8119], ["O", 0.3237, 0.5076, 0.6755], ["B", 0.0452, 0.5711, 0.7964], ["O", 0.3332, 0.1793, 0.6227], ["O", 0.595, 0.6451, 0.7601], ["O", 0.1765, 0.8665, 0.6225], ["Nb", 0.3165, 0.685, 0.6928], ["O", 0.227, 0.1989, 0.6691], ["O", 0.1373, 0.4525, 0.9145], ["B", 0.469, 0.7479, 0.8632], ["O", 0.5446, 0.1067, 0.9215], ["O", 0.0128, 0.0096, 0.9658], ["O", 0.2087, 0.6403, 0.726], ["O", 0.8009, 0.8905, 0.7322], ["B", 0.4157, 0.0255, 0.6946], ["O", 0.389, 0.6421, 0.7985], ["O", 0.029, 0.0857, 0.7671], ["O", 0.364, 0.4832, 0.9235], ["B", 0.4587, 0.4521, 0.9362], ["O", 0.2687, 0.1538, 0.7817], ["O", 0.1891, 0.1106, 0.8629], ["O", 0.6631, 0.3195, 0.9643]]}, "structure_after_r2scan": {"lattice_angstrom": [[9.228, 5.328, 0.0], [-9.228, 5.328, 0.0], [0.0, 0.0, 46.635]], "sites_fractional": [["Si", 0.0053, 0.505, 0.5874], ["Si", 0.1675, 0.8383, 0.5875], ["Si", 0.999, 0.9988, 0.5879], ["Si", 0.1703, 0.3339, 0.5876], ["Si", 0.3289, 0.6666, 0.5868], ["Si", 0.3358, 0.1699, 0.5876], ["Si", 0.4993, 0.5038, 0.5854], ["Si", 0.6691, 0.8356, 0.5882], ["Si", 0.502, 0.0024, 0.5877], ["Si", 0.6659, 0.3295, 0.5861], ["Si", 0.8183, 0.6534, 0.5896], ["Si", 0.8331, 0.169, 0.5871], ["C", 0.1671, 0.6718, 0.5732], ["C", 0.3355, 0.0031, 0.5742], ["C", 0.1663, 0.1658, 0.5742], ["C", 0.3321, 0.5015, 0.5735], ["C", 0.5, 0.833, 0.5755], ["C", 0.5011, 0.3364, 0.5738], ["C", 0.6657, 0.6693, 0.5736], ["C", 0.8344, 0.0019, 0.5746], ["C", 0.6667, 0.1651, 0.5725], ["C", 0.8346, 0.4985, 0.5748], ["C", 0.9928, 0.8273, 0.5759], ["C", 0.003, 0.3356, 0.575], ["Si", 0.1666, 0.6679, 0.5334], ["Si", 0.334, 0.0007, 0.5338], ["Si", 0.1664, 0.1663, 0.5338], ["Si", 0.3329, 0.5002, 0.5333], ["Si", 0.5, 0.8332, 0.5342], ["Si", 0.4999, 0.3334, 0.5335], ["Si", 0.667, 0.6676, 0.5335], ["Si", 0.8336, 0.0002, 0.5339], ["Si", 0.6665, 0.166, 0.5331], ["Si", 0.8341, 0.5002, 0.534], ["Si", 0.9978, 0.8313, 0.5345], ["Si", 0.0006, 0.3336, 0.534], ["C", 0.1667, 0.5, 0.5203], ["C", 0.3333, 0.8333, 0.5203], ["C", 0.1667, 1.0, 0.5203], ["C", 0.3333, 0.3333, 0.5203], ["C", 0.5, 0.6667, 0.5203], ["C", 0.5, 0.1667, 0.5203], ["C", 0.6667, 0.5, 0.5203], ["C", 0.8333, 0.8333, 0.5203], ["C", 0.6667, 1.0, 0.5203], ["C", 0.8333, 0.3333, 0.5203], ["C", 0.0, 0.6667, 0.5203], ["C", 0.0, 0.1667, 0.5203], ["Si", 0.1667, 0.5, 0.4797], ["Si", 0.3333, 0.8333, 0.4797], ["Si", 0.1667, 1.0, 0.4797], ["Si", 0.3333, 0.3333, 0.4797], ["Si", 0.5, 0.6667, 0.4797], ["Si", 0.5, 0.1667, 0.4797], ["Si", 0.6667, 0.5, 0.4797], ["Si", 0.8333, 0.8333, 0.4797], ["Si", 0.6667, 1.0, 0.4797], ["Si", 0.8333, 0.3333, 0.4797], ["Si", 0.0, 0.6667, 0.4797], ["Si", 0.0, 0.1667, 0.4797], ["C", 0.1667, 0.6667, 0.4661], ["C", 0.3333, 0.0, 0.4661], ["C", 0.1667, 0.1667, 0.4661], ["C", 0.3333, 0.5, 0.4661], ["C", 0.5, 0.8333, 0.4661], ["C", 0.5, 0.3333, 0.4661], ["C", 0.6667, 0.6667, 0.4661], ["C", 0.8333, 0.0, 0.4661], ["C", 0.6667, 0.1667, 0.4661], ["C", 0.8333, 0.5, 0.4661], ["C", 0.0, 0.8333, 0.4661], ["C", 0.0, 0.3333, 0.4661], ["Si", 0.1667, 0.6667, 0.4256], ["Si", 0.3333, 0.0, 0.4256], ["Si", 0.1667, 0.1667, 0.4256], ["Si", 0.3333, 0.5, 0.4256], ["Si", 0.5, 0.8333, 0.4256], ["Si", 0.5, 0.3333, 0.4256], ["Si", 0.6667, 0.6667, 0.4256], ["Si", 0.8333, 0.0, 0.4256], ["Si", 0.6667, 0.1667, 0.4256], ["Si", 0.8333, 0.5, 0.4256], ["Si", 0.0, 0.8333, 0.4256], ["Si", 0.0, 0.3333, 0.4256], ["C", 1.0, 0.5, 0.4123], ["C", 0.1667, 0.8333, 0.4123], ["C", 0.0, 0.0, 0.4123], ["C", 0.1667, 0.3333, 0.4123], ["C", 0.3333, 0.6667, 0.4123], ["C", 0.3333, 0.1667, 0.4123], ["C", 0.5, 0.5, 0.4123], ["C", 0.6667, 0.8333, 0.4123], ["C", 0.5, 1.0, 0.4123], ["C", 0.6667, 0.3333, 0.4123], ["C", 0.8333, 0.6667, 0.4123], ["C", 0.8333, 0.1667, 0.4123], ["Si", 1.0, 0.5, 0.3717], ["Si", 0.1667, 0.8333, 0.3717], ["Si", 0.0, 0.0, 0.3717], ["Si", 0.1667, 0.3333, 0.3717], ["Si", 0.3333, 0.6667, 0.3717], ["Si", 0.3333, 0.1667, 0.3717], ["Si", 0.5, 0.5, 0.3717], ["Si", 0.6667, 0.8333, 0.3717], ["Si", 0.5, 1.0, 0.3717], ["Si", 0.6667, 0.3333, 0.3717], ["Si", 0.8333, 0.6667, 0.3717], ["Si", 0.8333, 0.1667, 0.3717], ["C", 0.1667, 0.6667, 0.3581], ["C", 0.3333, 0.0, 0.3581], ["C", 0.1667, 0.1667, 0.3581], ["C", 0.3333, 0.5, 0.3581], ["C", 0.5, 0.8333, 0.3581], ["C", 0.5, 0.3333, 0.3581], ["C", 0.6667, 0.6667, 0.3581], ["C", 0.8333, 0.0, 0.3581], ["C", 0.6667, 0.1667, 0.3581], ["C", 0.8333, 0.5, 0.3581], ["C", 0.0, 0.8333, 0.3581], ["C", 0.0, 0.3333, 0.3581], ["H", 0.1667, 0.6667, 0.3352], ["H", 0.3333, 0.0, 0.3352], ["H", 0.1667, 0.1667, 0.3352], ["H", 0.3333, 0.5, 0.3352], ["H", 0.5, 0.8333, 0.3352], ["H", 0.5, 0.3333, 0.3352], ["H", 0.6667, 0.6667, 0.3352], ["H", 0.8333, 0.0, 0.3352], ["H", 0.6667, 0.1667, 0.3352], ["H", 0.8333, 0.5, 0.3352], ["H", 0.0, 0.8333, 0.3352], ["H", 0.0, 0.3333, 0.3352], ["Si", 0.0001, 0.4995, 0.0014], ["Si", 0.1674, 0.8339, 0.0003], ["Si", 0.0002, 0.0003, 0.0011], ["Si", 0.1641, 0.331, 0.0007], ["Si", 0.3384, 0.6682, 0.0002], ["Si", 0.3293, 0.1636, 0.0006], ["Si", 0.4996, 0.4955, 0.9988], ["Si", 0.6606, 0.829, 0.0004], ["Si", 0.4995, 0.0, 0.0014], ["Si", 0.6654, 0.3287, 0.9989], ["Si", 0.833, 0.6663, 0.9996], ["Si", 0.8349, 0.1664, 0.0004], ["C", 0.1688, 0.6671, 0.0125], ["C", 0.3325, 0.9991, 0.014], ["C", 0.1654, 0.1667, 0.0144], ["C", 0.3341, 0.4985, 0.0125], ["C", 0.4995, 0.8338, 0.0149], ["C", 0.4992, 0.3304, 0.0126], ["C", 0.6649, 0.6636, 0.0127], ["C", 0.8307, 0.9965, 0.0127], ["C", 0.6677, 0.1657, 0.0136], ["C", 0.8319, 0.4987, 0.0127], ["C", 0.9995, 0.8319, 0.0135], ["C", 0.9998, 0.3334, 0.0146], ["Si", 0.1674, 0.6671, 0.0538], ["Si", 0.3329, 0.9998, 0.0542], ["Si", 0.1665, 0.1668, 0.0543], ["Si", 0.3337, 0.4996, 0.0536], ["Si", 0.4999, 0.8334, 0.0545], ["Si", 0.4998, 0.3327, 0.0535], ["Si", 0.6661, 0.6658, 0.0536], ["Si", 0.8325, 0.9991, 0.0538], ["Si", 0.6671, 0.1667, 0.054], ["Si", 0.8326, 0.4994, 0.0537], ["Si", 0.9999, 0.833, 0.054], ["Si", 0.9998, 0.3332, 0.0545], ["C", 0.1667, 0.5, 0.0674], ["C", 0.3333, 0.8333, 0.0674], ["C", 0.1667, 1.0, 0.0674], ["C", 0.3333, 0.3333, 0.0674], ["C", 0.5, 0.6667, 0.0674], ["C", 0.5, 0.1667, 0.0674], ["C", 0.6667, 0.5, 0.0674], ["C", 0.8333, 0.8333, 0.0674], ["C", 0.6667, 1.0, 0.0674], ["C", 0.8333, 0.3333, 0.0674], ["C", 0.0, 0.6667, 0.0674], ["C", 0.0, 0.1667, 0.0674], ["Si", 0.1667, 0.5, 0.108], ["Si", 0.3333, 0.8333, 0.108], ["Si", 0.1667, 1.0, 0.108], ["Si", 0.3333, 0.3333, 0.108], ["Si", 0.5, 0.6667, 0.108], ["Si", 0.5, 0.1667, 0.108], ["Si", 0.6667, 0.5, 0.108], ["Si", 0.8333, 0.8333, 0.108], ["Si", 0.6667, 1.0, 0.108], ["Si", 0.8333, 0.3333, 0.108], ["Si", 0.0, 0.6667, 0.108], ["Si", 0.0, 0.1667, 0.108], ["C", 0.1667, 0.6667, 0.1215], ["C", 0.3333, 0.0, 0.1215], ["C", 0.1667, 0.1667, 0.1215], ["C", 0.3333, 0.5, 0.1215], ["C", 0.5, 0.8333, 0.1215], ["C", 0.5, 0.3333, 0.1215], ["C", 0.6667, 0.6667, 0.1215], ["C", 0.8333, 0.0, 0.1215], ["C", 0.6667, 0.1667, 0.1215], ["C", 0.8333, 0.5, 0.1215], ["C", 0.0, 0.8333, 0.1215], ["C", 0.0, 0.3333, 0.1215], ["Si", 0.1667, 0.6667, 0.162], ["Si", 0.3333, 0.0, 0.162], ["Si", 0.1667, 0.1667, 0.162], ["Si", 0.3333, 0.5, 0.162], ["Si", 0.5, 0.8333, 0.162], ["Si", 0.5, 0.3333, 0.162], ["Si", 0.6667, 0.6667, 0.162], ["Si", 0.8333, 0.0, 0.162], ["Si", 0.6667, 0.1667, 0.162], ["Si", 0.8333, 0.5, 0.162], ["Si", 0.0, 0.8333, 0.162], ["Si", 0.0, 0.3333, 0.162], ["C", 1.0, 0.5, 0.1754], ["C", 0.1667, 0.8333, 0.1754], ["C", 0.0, 0.0, 0.1754], ["C", 0.1667, 0.3333, 0.1754], ["C", 0.3333, 0.6667, 0.1754], ["C", 0.3333, 0.1667, 0.1754], ["C", 0.5, 0.5, 0.1754], ["C", 0.6667, 0.8333, 0.1754], ["C", 0.5, 1.0, 0.1754], ["C", 0.6667, 0.3333, 0.1754], ["C", 0.8333, 0.6667, 0.1754], ["C", 0.8333, 0.1667, 0.1754], ["Si", 1.0, 0.5, 0.216], ["Si", 0.1667, 0.8333, 0.216], ["Si", 0.0, 0.0, 0.216], ["Si", 0.1667, 0.3333, 0.216], ["Si", 0.3333, 0.6667, 0.216], ["Si", 0.3333, 0.1667, 0.216], ["Si", 0.5, 0.5, 0.216], ["Si", 0.6667, 0.8333, 0.216], ["Si", 0.5, 1.0, 0.216], ["Si", 0.6667, 0.3333, 0.216], ["Si", 0.8333, 0.6667, 0.216], ["Si", 0.8333, 0.1667, 0.216], ["C", 0.1667, 0.6667, 0.2295], ["C", 0.3333, 0.0, 0.2295], ["C", 0.1667, 0.1667, 0.2295], ["C", 0.3333, 0.5, 0.2295], ["C", 0.5, 0.8333, 0.2295], ["C", 0.5, 0.3333, 0.2295], ["C", 0.6667, 0.6667, 0.2295], ["C", 0.8333, 0.0, 0.2295], ["C", 0.6667, 0.1667, 0.2295], ["C", 0.8333, 0.5, 0.2295], ["C", 0.0, 0.8333, 0.2295], ["C", 0.0, 0.3333, 0.2295], ["H", 0.1667, 0.6667, 0.2524], ["H", 0.3333, 0.0, 0.2524], ["H", 0.1667, 0.1667, 0.2524], ["H", 0.3333, 0.5, 0.2524], ["H", 0.5, 0.8333, 0.2524], ["H", 0.5, 0.3333, 0.2524], ["H", 0.6667, 0.6667, 0.2524], ["H", 0.8333, 0.0, 0.2524], ["H", 0.6667, 0.1667, 0.2524], ["H", 0.8333, 0.5, 0.2524], ["H", 0.0, 0.8333, 0.2524], ["H", 0.0, 0.3333, 0.2524], ["B", 0.4981, 0.7823, 0.9531], ["Nb", 0.4879, 0.0942, 0.8004], ["O", 0.7302, 0.078, 0.6744], ["O", 0.4516, 0.2915, 0.7118], ["B", 0.8028, 0.6327, 0.937], ["Nb", 0.672, 0.1696, 0.6455], ["O", 0.1333, 0.606, 0.7724], ["O", 0.9399, 0.1133, 0.6993], ["O", 0.1675, 0.8462, 0.9645], ["B", 0.168, 0.6029, 0.6354], ["O", 0.4524, 0.3935, 0.8709], ["Nb", 0.1917, 0.0741, 0.8244], ["O", 0.8153, 0.9288, 0.8958], ["O", 0.5197, 0.3776, 0.9199], ["O", 0.8997, 0.4168, 0.7902], ["O", 0.0058, 0.2875, 0.7499], ["O", 0.3943, 0.1452, 0.8292], ["O", 0.3669, 0.6868, 0.9653], ["Nb", 0.6679, 0.6953, 0.7202], ["O", 0.3794, 0.8938, 0.7902], ["B", 0.9695, 0.108, 0.8203], ["O", 0.5875, 0.782, 0.8735], ["O", 0.8141, 0.5233, 0.9257], ["O", 0.5554, 0.4259, 0.6594], ["O", 0.9347, 0.9649, 0.8262], ["O", 0.6587, 0.306, 0.6203], ["O", 0.2686, 0.0843, 0.9102], ["O", 0.3003, 0.6556, 0.6218], ["O", 0.0051, 0.9952, 0.6233], ["B", 0.2169, 0.1448, 0.8912], ["O", 0.1966, 0.3437, 0.6227], ["O", 0.6209, 0.0859, 0.8248], ["O", 0.0358, 0.5269, 0.6224], ["O", 0.229, 0.1423, 0.7346], ["O", 0.0812, 0.8681, 0.8171], ["B", 0.8498, 0.8404, 0.9108], ["O", 0.4937, 0.0008, 0.9669], ["O", 0.8657, 0.1449, 0.8193], ["O", 0.6307, 0.3281, 0.8838], ["O", 0.1906, 0.2526, 0.8995], ["Nb", 0.0027, 0.3484, 0.9441], ["O", 0.7567, 0.088, 0.7515], ["O", 0.766, 0.351, 0.6693], ["B", 0.4685, 0.5009, 0.8526], ["O", 0.1765, 0.6264, 0.6644], ["O", 0.3599, 0.0353, 0.7168], ["Nb", 0.8217, 0.3014, 0.7546], ["O", 0.8545, 0.1815, 0.9656], ["O", 0.1041, 0.8996, 0.6773], ["O", 0.7513, 0.7045, 0.9198], ["O", 0.619, 0.2282, 0.7767], ["Nb", 0.6236, 0.6749, 0.7975], ["B", 0.7388, 0.0819, 0.8351], ["B", 0.7167, 0.8136, 0.6494], ["O", 0.0071, 0.4966, 0.9656], ["O", 0.3924, 0.7796, 0.8452], ["B", 0.2377, 0.3871, 0.9108], ["O", 0.1154, 0.2022, 0.8172], ["O", 0.498, 0.5142, 0.6209], ["O", 0.6489, 0.8439, 0.8049], ["O", 0.7267, 0.5632, 0.7075], ["Nb", 0.927, 0.0937, 0.7394], ["O", 0.5112, 0.1296, 0.6761], ["O", 0.5125, 0.7117, 0.7074], ["B", 0.5195, 0.9913, 0.9384], ["O", 0.3885, 0.5663, 0.8587], ["O", 0.9931, 0.8891, 0.9168], ["Nb", 0.6408, 0.3697, 0.6932], ["O", 0.6842, 0.8458, 0.6232], ["O", 0.7376, 0.033, 0.8618], ["O", 0.6535, 0.6754, 0.6593], ["O", 0.8115, 0.9121, 0.6689], ["O", 0.9611, 0.4886, 0.7355], ["O", 0.4012, 0.8757, 0.6885], ["B", 0.099, 0.5686, 0.7434], ["B", 0.7098, 0.914, 0.8772], ["O", 0.8372, 0.676, 0.9649], ["Nb", 0.1523, 0.9892, 0.9434], ["B", 0.8281, 0.0377, 0.6799], ["B", 0.1816, 0.092, 0.7614], ["O", 0.1486, 0.3276, 0.9656], ["O", 0.7047, 0.2944, 0.7251], ["B", 0.5336, 0.3688, 0.8895], ["O", 0.823, 0.1738, 0.622], ["O", 0.5033, 0.8617, 0.9291], ["B", 0.3496, 0.1583, 0.7204], ["O", 0.8274, 0.7278, 0.804], ["O", 0.7605, 0.6044, 0.623], ["O", 0.5064, 0.487, 0.9636], ["O", 0.5551, 0.5385, 0.8293], ["O", 0.3051, 0.1462, 0.9658], ["O", 0.1077, 0.5774, 0.8202], ["O", 0.6285, 0.8158, 0.9656], ["Nb", 0.3357, 0.3621, 0.6511], ["O", 0.5194, 0.0154, 0.6227], ["O", 0.8517, 0.2926, 0.9159], ["Nb", 0.692, 0.3124, 0.9229], ["B", 0.9417, 0.8454, 0.8147], ["Nb", 0.1564, 0.9995, 0.6465], ["B", 0.63, 0.5599, 0.64], ["Nb", 0.3065, 0.7082, 0.8084], ["O", 0.3283, 0.4994, 0.6748], ["B", 0.0343, 0.5256, 0.7949], ["O", 0.3334, 0.1767, 0.6227], ["O", 0.6043, 0.6218, 0.7574], ["O", 0.1765, 0.8596, 0.6224], ["Nb", 0.3233, 0.672, 0.6917], ["O", 0.2316, 0.1902, 0.6696], ["O", 0.1362, 0.4286, 0.9134], ["B", 0.4578, 0.7155, 0.8597], ["O", 0.5576, 0.1059, 0.9212], ["O", 0.0138, 0.0076, 0.9659], ["O", 0.2163, 0.6209, 0.7253], ["O", 0.812, 0.8714, 0.7307], ["B", 0.4269, 0.0142, 0.6936], ["O", 0.3915, 0.6127, 0.7956], ["O", 0.038, 0.0458, 0.767], ["O", 0.3689, 0.4778, 0.9229], ["B", 0.4627, 0.4466, 0.9362], ["O", 0.2725, 0.0971, 0.783], ["O", 0.1806, 0.089, 0.8643], ["O", 0.6655, 0.3172, 0.9642]]}, "definitions": "The barrier for holes is the channel's valence edge less the insulator's, and that for electrons is the insulator's conduction edge less the channel's. By our own rule, the glass's valence edge passes over one filled level for every 20 anions, which in oxides usually puts it 0.2 to 0.7 eV under the highest, and with nitrogen can put it further. Its conduction edge passes over up to as many empty levels that are spread over fewer than ten atoms.", "run_times": ["r²SCAN and HSE06 on the channel's crystal (8 atoms): 8 s on 16 vCPUs (Intel Xeon).", "melt, quench and vibrations of the glass with PET-MAD, 6 runs (116 atoms): 2,376 to 4,167 s each on 4 vCPUs (AMD EPYC).", "r²SCAN relaxation of the glass in the DFT code, 6 runs (116 atoms): 283 to 1,138 s each on 16 vCPUs (AMD EPYC, Intel Xeon).", "levels of the glass in the DFT code, once with HSE06 and twice with dielectric-dependent PBE0, 6 runs (116 atoms): 295 to 1,042 s each on 16 vCPUs (AMD EPYC, Intel Xeon).", "melt and quench of the insulator on the channel with PET-MAD, 10 runs (290 atoms): 1,034 to 2,126 s each on 16 vCPUs (AMD EPYC, Intel Xeon).", "r²SCAN relaxation of the stack in the DFT code, 10 runs (386 atoms): 298 to 836 s each on 16 vCPUs (AMD EPYC, Intel Xeon)."]}